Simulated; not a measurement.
{"formula": "C7H14Ag2N4S2", "space_group": "P-1", "property": "orbital make-up of the electronic states", "method": {"name": "r²SCAN+rVV10, with Löwdin's projections of the states", "program": "our DFT code", "known_error": "In our tests on 61 crystals, our DFT code and VASP agreed within 0.05 eV on a centre and 1 point on a share nine times in ten, but another choice of orbitals often changes a share by 10 to 60% of itself, and typically moves a centre by 0.1 eV, or by 0.3 for an early metal's d and 0.7 for a metal's p."}, "notes": ["Our DFT code projects the states on free atoms' orbitals, made orthogonal by Löwdin's method, and our own script averages over energy, so counts and shares are approximate.", "A shell's centre is the mean energy of the middle 80% of its filled states, over all its element's atoms, and its marks are the means around their 10% and 90% points. Its count includes its share of the bonds, so a formally empty shell has one too.", "What a shell has below the lowest energy that is counted, as in the 2s bands of N, O and F, is left out, so its count can be short.", "Energies are from the valence-band top, and states are counted down to −12 eV. A shell may have gaps between its marks, so its centre is a mean and needn't be a level. Weight in a distant band can pull a mark far out, and the centre too.", "The shares of the highest filled and the lowest empty state are means over any states that are degenerate with them. Those within 0.3 eV can differ, since a flatter band nearby can outweigh that state.", "The remaining notes are on the crystal's structure and ground state.", "r²SCAN+rVV10 puts Cu's and Ag's filled d levels too high, so such a compound's gap is typically 0.6 to 1.1 eV too narrow, and can close."], "caution": "Some of these results are doubtful; see the notes after them.", "structure": {"cell": {"a": 5.872, "b": 6.732, "c": 15.628, "alpha": 85.33, "beta": 84.55, "gamma": 79.87}, "sites": [["Ag", "2i", 0.0626, 0.2313, 0.0492], ["Ag", "2i", 0.145, 0.2695, 0.5239], ["C", "2i", 0.2466, 0.763, 0.3269], ["C", "2i", 0.3635, 0.8745, 0.7934], ["C", "2i", 0.3529, 0.6743, 0.576], ["C", "2i", 0.3951, 0.6521, 0.8224], ["C", "2i", 0.4079, 0.7776, 0.0499], ["C", "2i", 0.4168, 0.0648, 0.2528], ["C", "2i", 0.4606, 0.8443, 0.2867], ["N", "2i", 0.1283, 0.875, 0.4008], ["N", "2i", 0.1717, 0.5887, 0.8529], ["N", "2i", 0.3988, 0.2557, 0.9791], ["N", "2i", 0.4816, 0.2688, 0.4583], ["H", "2i", 0.0632, 1.0196, 0.3802], ["H", "2i", 0.0821, 0.5785, 0.8013], ["H", "2i", 0.1205, 0.7692, 0.2791], ["H", "2i", 0.2023, 0.4479, 0.8831], ["H", "2i", 0.2496, 0.8876, 0.4418], ["H", "2i", 0.2225, 0.9097, 0.7502], ["H", "2i", 0.2947, 0.6047, 0.35], ["H", "2i", 0.3088, 0.9644, 0.8495], ["H", "2i", 0.2787, 0.0891, 0.2085], ["H", "2i", 0.3572, 0.1625, 0.3061], ["H", "2i", 0.4095, 0.1761, 0.6656], ["H", "2i", 0.4797, 0.5633, 0.7687], ["H", "2i", 0.4619, 0.2491, 0.7662], ["H", "2i", 0.5079, 0.6202, 0.8753], ["S", "2i", 0.1166, 0.6006, 0.6216], ["S", "2i", 0.1391, 0.8228, 0.0918]], "relaxed_in": "r²SCAN+rVV10", "starting_structure": "a measured one from the Crystallography Open Database"}, "values": {"filled_shells": {"Ag 4d": {"electrons_per_atom": 9.8, "centre_eV": -2.58, "lower_mark_eV": -4.3, "upper_mark_eV": -1.0}, "C 2p": {"electrons_per_atom": 2.7, "centre_eV": -5.23, "lower_mark_eV": -8.3, "upper_mark_eV": -3.1}, "N 2p": {"electrons_per_atom": 3.9, "centre_eV": -5.13, "lower_mark_eV": -8.4, "upper_mark_eV": -1.3}, "H 1s": {"electrons_per_atom": 0.6, "centre_eV": -5.79, "lower_mark_eV": -10.0, "upper_mark_eV": -3.1}, "S 3p": {"electrons_per_atom": 4.3, "centre_eV": -3.14, "lower_mark_eV": -6.9, "upper_mark_eV": -0.5}}, "shares_within_0.3_eV_of_the_valence_band_top_percent": {"S 3p": 37, "Ag 4d": 35, "N 2p": 21, "C 2p": 1, "H 1s": 1, "the rest": 4}, "shares_within_0.3_eV_of_the_conduction_band_bottom_percent": {"C 2p": 22, "N 2p": 16, "H 1s": 5, "S 3p": 2, "Ag 4d": 2, "the rest": 53}, "shares_of_the_highest_filled_state_percent": {"S 3p": 36, "Ag 4d": 34, "N 2p": 23, "C 2p": 1, "H 1s": 1, "the rest": 4}, "shares_of_the_lowest_empty_state_percent": {"C 2p": 14, "N 2p": 10, "H 1s": 6, "Ag 4d": 3, "S 3p": 2, "the rest": 66}}, "ground_state": {"method": "r²SCAN+rVV10", "program": "our DFT code", "energy_above_hull_meV_per_atom": 166, "magnetic_order": "none"}, "notes_on_the_results": {"notes": ["The rest of the states lies in shells that aren't named, such as most elements' outer s, or in no orbital, as between the atoms. At the conduction-band bottom it is so large that the named shells are a poor description. Most metals' empty p shells aren't projected on, so their neighbours' counts and shares take in part of that weight.", "The remaining notes are on the crystal's structure and ground state.", "Its volume ends 7% smaller than in the measured structure from which it began. The calculation leaves out thermal and zero-point expansion."]}, "run_times": {"this_property": ["Our DFT code, r²SCAN+rVV10 single point with density of states (58 atoms, 60 k-points, 360-point k-mesh for the density of states): 4.0 min on 16 vCPUs (AMD EPYC)."]}}